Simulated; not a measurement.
{"series": "A free film of antipolar orthorhombic (Pbca) ZrO2 with (201) faces, 8 layers of cations thick, at its crystal's own lattice, with both faces ended alike", "what_changes": "the ending", "about": "These values are gathered from the members' own records, and the series may have further members that aren't given here. A pair of members is compared in the methods that have both. The methods disagree on it if two put it in opposite orders, each by more than any stated margin, and it's otherwise too close to tell if one is within that margin. Signs are counted likewise. A percentage is null where the mean size is within the margin. Agreement between methods doesn't show that they're right.", "quantities": [{"quantity": "the film's gap, in eV", "methods_and_checks": [{"for": ["bare"], "about": "Single points, in VASP unless another code is named, on r²SCAN+rVV10 structures that the learned potential PET-MAD searched, at 0 K with static nuclei. One-shot HSE06 is HSE06's energy and levels on r²SCAN+rVV10's orbitals, without self-consistency. The crystals' ionisation energies in HSE06, one-shot or self-consistent, against 9 from photoemission on oxides and GaN: 7% off on average (our mark is 10%), and 3 are too large in size; the changes between them are 71% off (mark 50%), and 24 of 27 go the right way. This missed our marks. A search with twice the effort, from another seed, found a lower form, by over 0.02 J/m², in 0 of 40 bare films that keep their phase. The largest gain was 0.00 J/m², or 0% of their mean surface energy. The records give the forms so found, but a film with no such start may have missed as much. One-shot gaps are wider than self-consistent ones by 10% in TiO2, 32% in CeO2, and within 5% of them in our other compounds that had both."}, {"for": ["3 × (H2O taken up) on each face", "6 × (H2O taken up) on each face"], "about": "Single points, in VASP unless another code is named, on r²SCAN+rVV10 structures that the learned potential PET-MAD searched, at 0 K with static nuclei. One-shot HSE06 is HSE06's energy and levels on r²SCAN+rVV10's orbitals, without self-consistency. The crystals' ionisation energies in HSE06, one-shot or self-consistent, against 9 from photoemission on oxides and GaN: 7% off on average (our mark is 10%), and 3 are too large in size; the changes between them are 71% off (mark 50%), and 24 of 27 go the right way. This missed our marks. A search with twice the effort, from another seed, found a lower form, by over 0.02 J/m², in 3 of 34 films with an ending or moved ions that keep their phase. The largest gain was 0.09 J/m², or 8% of their mean surface energy. The records give the forms so found, but a film with no such start may have missed as much. With hydrogen on the faces, the levels depend on which of several nearly tied arrangements is lowest. In 33 of our first 94 watered films with several forms, those within 0.1 eV of each other differed by over 0.5 eV in the vacuum's step, and by up to 1.9 eV, or 30% of an ionisation energy. One-shot gaps are wider than self-consistent ones by 10% in TiO2, 32% in CeO2, and within 5% of them in our other compounds that had both."}], "members": [{"member": "bare", "r²SCAN+rVV10": 4.04, "one-shot HSE06": 5.22}, {"member": "3 × (H2O taken up) on each face", "r²SCAN+rVV10": 4.3, "one-shot HSE06": 5.52}, {"member": "6 × (H2O taken up) on each face", "note": "Some of its molecules are on no cation, and its levels depend on how those are turned, so they aren't compared."}], "agreement": {"margin": 0.05, "one-shot HSE06 against r²SCAN+rVV10": {"on_each_member's_sign": {"agree": 2, "disagree": 0}, "on_each_pair's_order": {"agree": 1, "disagree": 0}, "mean_difference": 1.2, "mean_absolute_difference_as_percent_of_the_mean_size": 28.8, "mean_absolute_difference_in_changes_between_members_as_percent_of_their_mean_size": 15.4}}}, {"quantity": "the crystal's ionisation energy through the film's faces, as their mean, in eV", "methods_and_checks": [{"for": ["bare"], "about": "Single points, in VASP unless another code is named, on r²SCAN+rVV10 structures that the learned potential PET-MAD searched, at 0 K with static nuclei. One-shot HSE06 is HSE06's energy and levels on r²SCAN+rVV10's orbitals, without self-consistency. The crystals' ionisation energies in HSE06, one-shot or self-consistent, against 9 from photoemission on oxides and GaN: 7% off on average (our mark is 10%), and 3 are too large in size; the changes between them are 71% off (mark 50%), and 24 of 27 go the right way. This missed our marks. A search with twice the effort, from another seed, found a lower form, by over 0.02 J/m², in 0 of 40 bare films that keep their phase. The largest gain was 0.00 J/m², or 0% of their mean surface energy. The records give the forms so found, but a film with no such start may have missed as much. One-shot gaps are wider than self-consistent ones by 10% in TiO2, 32% in CeO2, and within 5% of them in our other compounds that had both."}, {"for": ["3 × (H2O taken up) on each face", "6 × (H2O taken up) on each face"], "about": "Single points, in VASP unless another code is named, on r²SCAN+rVV10 structures that the learned potential PET-MAD searched, at 0 K with static nuclei. One-shot HSE06 is HSE06's energy and levels on r²SCAN+rVV10's orbitals, without self-consistency. The crystals' ionisation energies in HSE06, one-shot or self-consistent, against 9 from photoemission on oxides and GaN: 7% off on average (our mark is 10%), and 3 are too large in size; the changes between them are 71% off (mark 50%), and 24 of 27 go the right way. This missed our marks. A search with twice the effort, from another seed, found a lower form, by over 0.02 J/m², in 3 of 34 films with an ending or moved ions that keep their phase. The largest gain was 0.09 J/m², or 8% of their mean surface energy. The records give the forms so found, but a film with no such start may have missed as much. With hydrogen on the faces, the levels depend on which of several nearly tied arrangements is lowest. In 33 of our first 94 watered films with several forms, those within 0.1 eV of each other differed by over 0.5 eV in the vacuum's step, and by up to 1.9 eV, or 30% of an ionisation energy. One-shot gaps are wider than self-consistent ones by 10% in TiO2, 32% in CeO2, and within 5% of them in our other compounds that had both."}], "members": [{"member": "bare", "r²SCAN+rVV10": 6.41, "one-shot HSE06": 7.17}, {"member": "3 × (H2O taken up) on each face", "r²SCAN+rVV10": 6.8, "one-shot HSE06": 7.55}, {"member": "6 × (H2O taken up) on each face", "note": "Some of its molecules are on no cation, and its levels depend on how those are turned, so they aren't compared."}], "agreement": {"margin": 0.05, "one-shot HSE06 against r²SCAN+rVV10": {"on_each_member's_sign": {"agree": 2, "disagree": 0}, "on_each_pair's_order": {"agree": 1, "disagree": 0}, "mean_difference": 0.755, "mean_absolute_difference_as_percent_of_the_mean_size": 11.4, "mean_absolute_difference_in_changes_between_members_as_percent_of_their_mean_size": 2.6}}}, {"quantity": "the mean surface stress, in N/m", "methods_and_checks": [{"for": ["bare"], "about": "Single points, in VASP unless another code is named, on r²SCAN+rVV10 structures that the learned potential PET-MAD searched, at 0 K with static nuclei. One-shot HSE06 is HSE06's energy and levels on r²SCAN+rVV10's orbitals, without self-consistency. It hasn't been checked against measurements. A search with twice the effort, from another seed, found a lower form, by over 0.02 J/m², in 0 of 40 bare films that keep their phase. The largest gain was 0.00 J/m², or 0% of their mean surface energy. The records give the forms so found, but a film with no such start may have missed as much."}, {"for": ["3 × (H2O taken up) on each face", "6 × (H2O taken up) on each face"], "about": "Single points, in VASP unless another code is named, on r²SCAN+rVV10 structures that the learned potential PET-MAD searched, at 0 K with static nuclei. One-shot HSE06 is HSE06's energy and levels on r²SCAN+rVV10's orbitals, without self-consistency. It hasn't been checked against measurements. A search with twice the effort, from another seed, found a lower form, by over 0.02 J/m², in 3 of 34 films with an ending or moved ions that keep their phase. The largest gain was 0.09 J/m², or 8% of their mean surface energy. The records give the forms so found, but a film with no such start may have missed as much."}], "members": [{"member": "bare", "r²SCAN+rVV10": 3.02}, {"member": "3 × (H2O taken up) on each face", "r²SCAN+rVV10": 0.75}, {"member": "6 × (H2O taken up) on each face", "note": "Some of its molecules are on no cation, and its levels depend on how those are turned, so they aren't compared.", "r²SCAN+rVV10": -0.05}]}, {"quantity": "the mean surface energy of its two faces, against free H2O at 0 K, in J/m²", "methods_and_checks": ["Single points, in VASP unless another code is named, on r²SCAN+rVV10 structures that the learned potential PET-MAD searched, at 0 K with static nuclei. One-shot HSE06 is HSE06's energy and levels on r²SCAN+rVV10's orbitals, without self-consistency. r²SCAN+rVV10's adsorption energies of water, with no vibrations, against 10 heats measured on oxides' powders: 39% off on average (our mark is 25%), and 10 are too large in size; the changes between them are 59% off (mark 50%), and 26 of 33 go the right way. This missed our marks. r²SCAN+rVV10's adsorption energies of water and ammonia, with no vibrations, against 6 from thermal desorption off single faces of TiO2 and MgO: 24% off on average (our mark is 25%), and 5 are too large in size; the changes between them are 40% off (mark 50%), and 6 of 6 go the right way. This met our marks. r²SCAN+rVV10's surface energies with water, against 7 measured on powders: 62% off on average (our mark is 25%), and 0 are too large in size; the changes between them are 92% off (mark 50%), and 13 of 17 go the right way. This missed our marks. A search with twice the effort, from another seed, found a lower form, by over 0.02 J/m², in 3 of 34 films with an ending or moved ions that keep their phase. The largest gain was 0.09 J/m², or 8% of their mean surface energy. The records give the forms so found, but a film with no such start may have missed as much."], "members": [{"member": "3 × (H2O taken up) on each face", "r²SCAN+rVV10": 0.646, "r²SCAN": 0.499, "PBEsol": 0.429, "LDA": 0.402, "one-shot HSE06": 0.491}, {"member": "6 × (H2O taken up) on each face", "note": "Some of its molecules are on no cation, and its levels depend on how those are turned, so they aren't compared.", "r²SCAN+rVV10": -0.067, "r²SCAN": -0.134, "PBEsol": -0.201, "LDA": -0.445, "one-shot HSE06": -0.054}], "agreement": {"margin": 0.02, "all methods": {"on_each_member's_sign": {"agree": 2, "disagree": 0}, "on_each_pair's_order": {"agree": 1, "disagree": 0}}, "r²SCAN against r²SCAN+rVV10": {"on_each_member's_sign": {"agree": 2, "disagree": 0}, "on_each_pair's_order": {"agree": 1, "disagree": 0}, "mean_difference": -0.107, "mean_absolute_difference_as_percent_of_the_mean_size": 30.0, "mean_absolute_difference_in_changes_between_members_as_percent_of_their_mean_size": 11.2}, "PBEsol against r²SCAN+rVV10": {"on_each_member's_sign": {"agree": 2, "disagree": 0}, "on_each_pair's_order": {"agree": 1, "disagree": 0}, "mean_difference": -0.176, "mean_absolute_difference_as_percent_of_the_mean_size": 49.2, "mean_absolute_difference_in_changes_between_members_as_percent_of_their_mean_size": 11.6}, "LDA against r²SCAN+rVV10": {"on_each_member's_sign": {"agree": 2, "disagree": 0}, "on_each_pair's_order": {"agree": 1, "disagree": 0}, "mean_difference": -0.311, "mean_absolute_difference_as_percent_of_the_mean_size": 87.2, "mean_absolute_difference_in_changes_between_members_as_percent_of_their_mean_size": 18.8}, "one-shot HSE06 against r²SCAN+rVV10": {"on_each_member's_sign": {"agree": 2, "disagree": 0}, "on_each_pair's_order": {"agree": 1, "disagree": 0}, "mean_difference": -0.071, "mean_absolute_difference_as_percent_of_the_mean_size": 23.6, "mean_absolute_difference_in_changes_between_members_as_percent_of_their_mean_size": 23.6}}}, {"quantity": "the film's energy over the compound's usual crystal, against free H2O at 0 K, in meV per cation", "methods_and_checks": ["Single points, in VASP unless another code is named, on r²SCAN+rVV10 structures that the learned potential PET-MAD searched, at 0 K with static nuclei. One-shot HSE06 is HSE06's energy and levels on r²SCAN+rVV10's orbitals, without self-consistency. r²SCAN+rVV10's adsorption energies of water, with no vibrations, against 10 heats measured on oxides' powders: 39% off on average (our mark is 25%), and 10 are too large in size; the changes between them are 59% off (mark 50%), and 26 of 33 go the right way. This missed our marks. r²SCAN+rVV10's adsorption energies of water and ammonia, with no vibrations, against 6 from thermal desorption off single faces of TiO2 and MgO: 24% off on average (our mark is 25%), and 5 are too large in size; the changes between them are 40% off (mark 50%), and 6 of 6 go the right way. This met our marks. r²SCAN+rVV10's surface energies with water, against 7 measured on powders: 62% off on average (our mark is 25%), and 0 are too large in size; the changes between them are 92% off (mark 50%), and 13 of 17 go the right way. This missed our marks. A search with twice the effort, from another seed, found a lower form, by over 0.02 J/m², in 3 of 34 films with an ending or moved ions that keep their phase. The largest gain was 0.09 J/m², or 8% of their mean surface energy. The records give the forms so found, but a film with no such start may have missed as much."], "members": [{"member": "3 × (H2O taken up) on each face", "r²SCAN+rVV10": 210.9, "r²SCAN": 186.2, "PBEsol": 167.1, "LDA": 144.6, "one-shot HSE06": 198.8}, {"member": "6 × (H2O taken up) on each face", "note": "Some of its molecules are on no cation, and its levels depend on how those are turned, so they aren't compared.", "r²SCAN+rVV10": 1.4, "r²SCAN": 0.4, "PBEsol": -18.0, "LDA": -104.2, "one-shot HSE06": 38.6}], "agreement": {"margin": 3.0, "all methods": {"on_each_member's_sign": {"agree": 1, "disagree": 1}, "on_each_pair's_order": {"agree": 1, "disagree": 0}}, "r²SCAN against r²SCAN+rVV10": {"on_each_member's_sign": {"agree": 1, "disagree": 0, "too_close_to_tell": 1}, "on_each_pair's_order": {"agree": 1, "disagree": 0}, "mean_difference": -12.9, "mean_absolute_difference_as_percent_of_the_mean_size": 12.1, "mean_absolute_difference_in_changes_between_members_as_percent_of_their_mean_size": 11.3}, "PBEsol against r²SCAN+rVV10": {"on_each_member's_sign": {"agree": 1, "disagree": 0, "too_close_to_tell": 1}, "on_each_pair's_order": {"agree": 1, "disagree": 0}, "mean_difference": -31.6, "mean_absolute_difference_as_percent_of_the_mean_size": 29.8, "mean_absolute_difference_in_changes_between_members_as_percent_of_their_mean_size": 11.6}, "LDA against r²SCAN+rVV10": {"on_each_member's_sign": {"agree": 1, "disagree": 0, "too_close_to_tell": 1}, "on_each_pair's_order": {"agree": 1, "disagree": 0}, "mean_difference": -86.0, "mean_absolute_difference_as_percent_of_the_mean_size": 81.0, "mean_absolute_difference_in_changes_between_members_as_percent_of_their_mean_size": 18.8}, "one-shot HSE06 against r²SCAN+rVV10": {"on_each_member's_sign": {"agree": 1, "disagree": 0, "too_close_to_tell": 1}, "on_each_pair's_order": {"agree": 1, "disagree": 0}, "mean_difference": 12.6, "mean_absolute_difference_as_percent_of_the_mean_size": 23.2, "mean_absolute_difference_in_changes_between_members_as_percent_of_their_mean_size": 23.5}}}, {"quantity": "the energy of the change from the bare film, against free H2O at 0 K, in eV for each (H2O taken up)", "methods_and_checks": ["Single points, in VASP unless another code is named, on r²SCAN+rVV10 structures that the learned potential PET-MAD searched, at 0 K with static nuclei. One-shot HSE06 is HSE06's energy and levels on r²SCAN+rVV10's orbitals, without self-consistency. r²SCAN+rVV10's adsorption energies of water, with no vibrations, against 10 heats measured on oxides' powders: 39% off on average (our mark is 25%), and 10 are too large in size; the changes between them are 59% off (mark 50%), and 26 of 33 go the right way. This missed our marks. r²SCAN+rVV10's adsorption energies of water and ammonia, with no vibrations, against 6 from thermal desorption off single faces of TiO2 and MgO: 24% off on average (our mark is 25%), and 5 are too large in size; the changes between them are 40% off (mark 50%), and 6 of 6 go the right way. This met our marks. r²SCAN+rVV10's surface energies with water, against 7 measured on powders: 62% off on average (our mark is 25%), and 0 are too large in size; the changes between them are 92% off (mark 50%), and 13 of 17 go the right way. This missed our marks. A search with twice the effort, from another seed, found a lower form, by over 0.02 J/m², in 3 of 34 films with an ending or moved ions that keep their phase. The largest gain was 0.09 J/m², or 8% of their mean surface energy. The records give the forms so found, but a film with no such start may have missed as much."], "members": [{"member": "3 × (H2O taken up) on each face", "r²SCAN+rVV10": -1.752, "r²SCAN": -1.615, "PBEsol": -1.589, "LDA": -2.01, "one-shot HSE06": -1.497}, {"member": "6 × (H2O taken up) on each face", "note": "Some of its molecules are on no cation, and its levels depend on how those are turned, so they aren't compared.", "r²SCAN+rVV10": -1.435, "r²SCAN": -1.303, "PBEsol": -1.288, "LDA": -1.669, "one-shot HSE06": -1.176}], "agreement": {"margin": 0.03, "all methods": {"on_each_member's_sign": {"agree": 2, "disagree": 0}, "on_each_pair's_order": {"agree": 1, "disagree": 0}}, "r²SCAN against r²SCAN+rVV10": {"on_each_member's_sign": {"agree": 2, "disagree": 0}, "on_each_pair's_order": {"agree": 1, "disagree": 0}, "mean_difference": 0.135, "mean_absolute_difference_as_percent_of_the_mean_size": 8.4, "mean_absolute_difference_in_changes_between_members_as_percent_of_their_mean_size": 1.6}, "PBEsol against r²SCAN+rVV10": {"on_each_member's_sign": {"agree": 2, "disagree": 0}, "on_each_pair's_order": {"agree": 1, "disagree": 0}, "mean_difference": 0.155, "mean_absolute_difference_as_percent_of_the_mean_size": 9.7, "mean_absolute_difference_in_changes_between_members_as_percent_of_their_mean_size": 5.0}, "LDA against r²SCAN+rVV10": {"on_each_member's_sign": {"agree": 2, "disagree": 0}, "on_each_pair's_order": {"agree": 1, "disagree": 0}, "mean_difference": -0.246, "mean_absolute_difference_as_percent_of_the_mean_size": 15.4, "mean_absolute_difference_in_changes_between_members_as_percent_of_their_mean_size": 7.6}, "one-shot HSE06 against r²SCAN+rVV10": {"on_each_member's_sign": {"agree": 2, "disagree": 0}, "on_each_pair's_order": {"agree": 1, "disagree": 0}, "mean_difference": 0.257, "mean_absolute_difference_as_percent_of_the_mean_size": 16.1, "mean_absolute_difference_in_changes_between_members_as_percent_of_their_mean_size": 1.3}}}]}